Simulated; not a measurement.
{"formula": "BaInPbH", "space_group": "P3m1", "property": "orbital make-up of the electronic states", "method": {"name": "r²SCAN+rVV10, with Löwdin's projections of the states", "program": "our DFT code", "known_error": "In our tests on 61 crystals, our DFT code and VASP agreed within 0.05 eV on a centre and 1 point on a share nine times in ten, but another choice of orbitals often changes a share by 10 to 60% of itself, and typically moves a centre by 0.1 eV, or by 0.3 for an early metal's d and 0.7 for a metal's p."}, "notes": ["Our DFT code projects the states on free atoms' orbitals, made orthogonal by Löwdin's method, and our own script averages over energy, so counts and shares are approximate.", "A shell's centre is the mean energy of the middle 80% of its filled states, over all its element's atoms, and its marks are the means around their 10% and 90% points. Its count includes its share of the bonds, so a formally empty shell has one too.", "Energies are from the valence-band top, and states are counted down to −12 eV, or −17 for Ba 5p, In 5s, In 5p, Pb 6s and Pb 6p. A shell may have gaps between its marks, so its centre is a mean and needn't be a level. Weight in a distant band can pull a mark far out, and the centre too.", "The shares of the highest filled and the lowest empty state are means over any states that are degenerate with them. Those within 0.3 eV can differ, since a flatter band nearby can outweigh that state.", "The rest of the states lies in shells that aren't named, such as most elements' outer s, or in no orbital, as between the atoms. Most metals' empty p shells aren't projected on, so their neighbours' counts and shares take in part of that weight.", "The empty d shell of Ba is projected on for the shares, and not for the counts.", "The d shell of Ba is wide enough to take in part of the neighbours' states, so its weight in the filled states can be too high.", "These states are calculated without spin–orbit coupling, which would split Ba 5p, In 5p and Pb 6p, and could mix or swap the make-up of the band edges.", "The remaining notes are on the crystal's structure and ground state.", "Without spin–orbit coupling, the gap in r²SCAN+rVV10 of a compound of Pb, Bi or Po can be far wider than the real one, as it is in PbTe and Bi₂Te₃.", "With spin–orbit coupling a gap in r²SCAN+rVV10 is usually too narrow, so it needn't be nearer the real one than the gap without."], "caution": "Some of these results are doubtful; see the notes after them.", "structure": {"cell": {"a": 4.833, "c": 5.346}, "sites": [["Ba", "1a", 0, 0, 0], ["In", "1b", "1/3", "2/3", 0.4244], ["Pb", "1c", "2/3", "1/3", 0.5799], ["H", "1b", "1/3", "2/3", 0.0646]], "relaxed_in": "r²SCAN+rVV10", "starting_structure": "a calculated one from the Alexandria database"}, "values": {"filled_shells": {"Ba 5p": {"electrons_per_atom": 5.9, "centre_eV": -14.05, "lower_mark_eV": -14.2, "upper_mark_eV": -13.7}, "In 5s": {"electrons_per_atom": 1.1, "centre_eV": -6.09, "lower_mark_eV": -9.4, "upper_mark_eV": -2.5}, "In 5p": {"electrons_per_atom": 2.2, "centre_eV": -3.3, "lower_mark_eV": -9.4, "upper_mark_eV": -1.0}, "Pb 6s": {"electrons_per_atom": 1.5, "centre_eV": -8.64, "lower_mark_eV": -9.6, "upper_mark_eV": -4.8}, "Pb 6p": {"electrons_per_atom": 3.3, "centre_eV": -1.91, "lower_mark_eV": -5.6, "upper_mark_eV": -0.8}, "H 1s": {"electrons_per_atom": 1.3, "centre_eV": -4.41, "lower_mark_eV": -6.3, "upper_mark_eV": -1.6}}, "shares_within_0.3_eV_of_the_valence_band_top_percent": {"Pb 6p": 58, "In 5p": 28, "Ba 5d": 9, "H 1s": 2, "the rest": 2}, "shares_within_0.3_eV_of_the_conduction_band_bottom_percent": {"Pb 6p": 38, "In 5s": 20, "Pb 6s": 12, "Ba 5d": 7, "H 1s": 7, "In 5p": 6, "the rest": 9}, "shares_of_the_highest_filled_state_percent": {"Pb 6p": 66, "In 5p": 29, "Ba 5d": 3, "the rest": 2}, "shares_of_the_lowest_empty_state_percent": {"Pb 6p": 41, "In 5s": 22, "Pb 6s": 11, "H 1s": 10, "In 5p": 3, "Ba 5d": 1, "the rest": 11}}, "ground_state": {"method": "r²SCAN+rVV10", "program": "our DFT code", "energy_above_hull_meV_per_atom": 4, "magnetic_order": "none"}, "notes_on_the_results": {"notes": ["The highest energy at which Ba 5p holds most of the states is −13.86 eV, and the next band begins 3.75 eV above that.", "At the conduction-band bottom the band is so light that few k-points lie near it, so the shares within 0.3 eV of it may be off by 10 points."]}, "run_times": {"this_property": ["Our DFT code, r²SCAN+rVV10 single point with density of states, 2 runs (4 atoms, 294 k-points, 1,859-point k-mesh for the density of states): 49 to 50 s each on 4 vCPUs (Intel Xeon).", "Of these, the runs added for the analysis of the shells (methods run: r²SCAN+rVV10) used 3.3 vCPU-minutes.", "Of these, the runs added for the analysis of the band edges (methods run: r²SCAN+rVV10) used 3.3 vCPU-minutes.", "A calculation may also rest on runs that weren't added for it."]}}